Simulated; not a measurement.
{"title": "H* + H* → H₂(g), at two bonded surface atoms (Ga–H and As–H) on Al₀.₅Ga₀.₅As(110)", "sort": "recombinative desorption", "process": "epitaxy on Al₀.₅Ga₀.₅As from the vapour, or its doping, pretreatment or contamination", "equation": "H* + H* → H₂(g)", "surface": "Al₀.₅Ga₀.₅As(110): unreconstructed, and the face of cleavage rather than the usual one of growth. It is clean but for the reacting site. The site is two bonded surface atoms (Ga and As), which each bear H. In the equation, * marks a group on the surface.", "series": [{"series": "recombinative desorption, as the crystal changes (reaction: H* + H* → H₂(g); face: (110); cover of the other sites: none; site: two bonded surface atoms)", "what_changes": "the crystal", "here": "Al₀.₅Ga₀.₅As, at two bonded surface atoms (Ga–H and As–H)"}, {"series": "recombinative desorption, as the reaction changes (crystal: Al₀.₅Ga₀.₅As; face: (110); cover of the other sites: none; site: two bonded surface atoms)", "what_changes": "the reaction", "here": "H* + H* → H₂(g), at two bonded surface atoms (Ga–H and As–H)"}], "method": {"slab": "The slab has 5 atomic layers, and was built at the weighted mean of the r²SCAN+rVV10 lattice constants of GaAs and AlAs. Its atoms are in one fixed random arrangement, apart from the site's, and other arrangements would give other values. Its lowest layer is held, as is the underside's ending of H. The top's reconstruction and cover were chosen, and weren't tested against others. For this record DFT relaxed all but the 24 held atoms of the slab's 74 (Al₁₄Ga₁₆As₃₀H₁₄), in a periodic cell of 12.00 by 11.31 Å at 90° (1.36 nm²) that is 25 Å high.", "dft": "Plane-wave PAW DFT in our DFT code, with a cutoff of 510 eV (around which the plane waves fade out), a 2×2 mesh of k-points shifted from Γ by 0.5 and 0.5 of a step, Gaussian smearing of 0.02 eV and a dipole correction. Each gas is one molecule in a box, at the same cutoff. Structures were converged on r²SCAN+rVV10's own forces, to 0.03 eV/Å unless a doubt says otherwise, by our optimiser, in which a learned potential only chooses the next point. Each energy is then a single point with a search for lower electronic states, magnetic ones included. The values in HSE06-D3(BJ), rev-vdW-DF2, RPBE and ωB97M-V are such single points on r²SCAN+rVV10's structures, and not those methods' own minima or saddles. RPBE has no dispersion term, so can put a state that dispersion binds, as it does a large adsorbed molecule, far too high.", "search": "Paths were searched with the potential PET-MAD (PET-MAD-S 1.6, learned from r²SCAN without spin), with D3(BJ) added. From 1 choice of reacting atoms it relaxed 95 poses with the bonds half made, tried to climb from 1 of them to saddles, and drove the bonds from 10 other starts, and found 11 paths, repeats included. One of the lowest paths was then tried in DFT. Each saddle has a negative curvature in DFT, and was followed down on both sides. A lower path, or another reaction altogether, may exist.", "zero_point_terms": "They are harmonic, from the vibrations of 8 atoms at and around the reacting bonds, with all the others held. Each is for r²SCAN+rVV10's own states, and needn't suit a method whose value is between others.", "warnings": "The optimiser's points go through the program's interface for dynamics, which can warn of a trajectory's energy whenever the search jumps to an unrelated structure. A real change of electronic state at a given structure shows against its single point, and is then listed as a doubt."}, "known_errors": ["This sort of step missed our check against measurements. Against 6 measured barriers to the desorption of H₂ from Si, Ge and diamond, and of HCl and HBr from Ge, with zero-point terms added and the lowest of our mechanisms for each, r²SCAN+rVV10 was off by 0.33 eV on average (15% of their mean size), and too high in 4. On the same structures the error was 0.34 eV (15%) in HSE06-D3(BJ), 0.43 eV (19%) in rev-vdW-DF2, 0.49 eV (21%) in RPBE. Of 8 differences over 0.3 eV between those cases, r²SCAN+rVV10 had the right sign in 8, and was off by 0.63 eV (39%) on average. Most of the references rest on desorption peaks with an assumed prefactor, and are uncertain by about 15%. The largest misses, on diamond, are each for one mechanism. ", "In 94 random steps of this kind, a second search with two to four times the tries found a path more than 0.1 eV lower, or one with no barrier, in 6, where barriers averaged 1.0 eV. Six slower ones hadn't ended, and neither search can find a mechanism that wasn't among its routes.", "On our structures, mostly of non-metals, VASP's single points repeated 133 of r²SCAN+rVV10's barriers to 0.008 eV on average (1% of their mean size), and 159 reaction energies to 0.012 eV (1%). A finer k-mesh moved such values by under 0.01 eV on average (under 1%), and by 0.17 eV at most.", "Energies are electronic ones, extrapolated to no smearing, with no zero-point, thermal or entropy terms and no spin–orbit coupling. They hold for this slab and coverage, and the slab's size wasn't varied for this case."], "doubts": ["Some of these results are doubtful; see the notes after them."], "reacting_bonds": {"site_and_mechanism": "the two groups join and leave", "bonds_to_form": ["H73–H74"], "bonds_to_break": ["Ga5–H73", "As2–H74"]}, "outcome": "One saddle was found on the path.", "values": [{"quantity": "barrier", "definition": "The energy of the saddle less that of the surface before the step. The path itself starts 0.54 eV above the latter, and no barrier between those two was calculated.", "eV": {"r²SCAN+rVV10": 1.37, "HSE06-D3(BJ)": 1.44, "rev-vdW-DF2": 1.27, "RPBE": 1.27, "ωB97M-V": 1.64}, "agreement": "The slab's 4 methods with dispersion span 0.37 eV, or 27% of r²SCAN+rVV10's value.", "zero_point_term_to_add_eV": {"r²SCAN+rVV10": -0.08}}, {"quantity": "reverse barrier", "definition": "The energy of the saddle less that of the path's end.", "eV": {"r²SCAN+rVV10": 1.3, "HSE06-D3(BJ)": 1.35, "rev-vdW-DF2": 1.34, "RPBE": 1.38, "ωB97M-V": 1.54}, "agreement": "The slab's 4 methods with dispersion span 0.24 eV, or 18% of r²SCAN+rVV10's value.", "zero_point_term_to_add_eV": {"r²SCAN+rVV10": -0.03}}, {"quantity": "reaction energy", "definition": "The energy of the products apart less that of the surface before the step. It's negative where the step releases energy. The surface after is the lowest of 2 relaxed forms.", "eV": {"r²SCAN+rVV10": 0.16, "HSE06-D3(BJ)": 0.2, "rev-vdW-DF2": -0.01, "RPBE": -0.19, "ωB97M-V": 0.21}, "agreement": "The slab's 4 methods with dispersion lie on both sides of zero, and span 0.22 eV, or 138% of r²SCAN+rVV10's value. RPBE, without dispersion, has the opposite sign to r²SCAN+rVV10.", "zero_point_term_to_add_eV": {"r²SCAN+rVV10": -0.12}}, {"quantity": "reaction energy before anything leaves", "definition": "The energy of the path's end less that of the surface before the step.", "eV": {"r²SCAN+rVV10": 0.08, "HSE06-D3(BJ)": 0.09, "rev-vdW-DF2": -0.06, "RPBE": -0.11, "ωB97M-V": 0.1}, "agreement": "The slab's 4 methods with dispersion disagree on the sign, and span 0.16 eV. RPBE, without dispersion, has the opposite sign to r²SCAN+rVV10.", "zero_point_term_to_add_eV": {"r²SCAN+rVV10": -0.05}}, {"quantity": "desorption energy of what leaves", "definition": "The energy of the products apart less that of the path's end. It includes the surface's relaxation afterwards, and no barrier to it was searched for.", "eV": {"r²SCAN+rVV10": 0.08, "HSE06-D3(BJ)": 0.11, "rev-vdW-DF2": 0.05, "RPBE": -0.08, "ωB97M-V": 0.12}, "agreement": "The slab's 4 methods with dispersion agree on the sign, and span 0.07 eV. RPBE, without dispersion, has the opposite sign to r²SCAN+rVV10.", "zero_point_term_to_add_eV": {"r²SCAN+rVV10": -0.06}}], "rate_constants": {"about": "log₁₀ of rates in s⁻¹ over one saddle at one site, by harmonic transition-state theory. Each takes its method's energies, and r²SCAN+rVV10's quantum vibrations of the atoms that the zero-point terms cover, with those under 50 cm⁻¹ raised to that. The spread is that of the methods with dispersion. It isn't the whole error, since tunnelling, other paths, anharmonic motion and the other atoms' entropy are left out. None is given where a barrier is too low for the theory, or from a molecule that the method binds by under 3kT. They haven't been checked against measurements, and aren't rates of growth or etching.", "tables": [{"of": "From the surface before the step over the saddle.", "rates": [{"celsius": 400, "log10_per_second": {"r²SCAN+rVV10": 3.3, "HSE06-D3(BJ)": 2.8, "rev-vdW-DF2": 4.1, "RPBE": 4.1, "ωB97M-V": 1.4}, "spread_in_decades": 2.7}, {"celsius": 550, "log10_per_second": {"r²SCAN+rVV10": 5.1, "HSE06-D3(BJ)": 4.7, "rev-vdW-DF2": 5.7, "RPBE": 5.8, "ωB97M-V": 3.5}, "spread_in_decades": 2.2}, {"celsius": 700, "log10_per_second": {"r²SCAN+rVV10": 6.4, "HSE06-D3(BJ)": 6.0, "rev-vdW-DF2": 6.9, "RPBE": 6.9, "ωB97M-V": 5.0}, "spread_in_decades": 1.9}]}]}, "states": {"about": "All of these are r²SCAN+rVV10's, unless a key names another method. An atom's number is its place in the cell, and a bonded neighbour is any atom within about 1.3 times the sum of the covalent radii, which at a saddle can be a mere contact. Energies count from the surface before the step, with any arriving gas far away. An imaginary wavenumber is from DFT's curvature along a direction that the optimiser's model gave, so its size is a lower limit. Stiff vibrations are the harmonic ones above 1300 cm⁻¹, of the atoms around the reacting bonds alone. A slab's gap and edges are those of the whole thin slab at its k-points, surface states and underside included, so they aren't the material's own. Those points omit Γ, so they can overstate even the slab's gap, and serve only to compare states. Where a molecule has no bound empty level, its LUMO is a state of its box. The dipole is the whole cell's, and is positive where its positive end is on top.", "in_order": [{"state": "the surface before the step", "is": "a minimum", "energy_eV": 0.0, "lengths_Å": {"H73–H74": 3.85, "Ga5–H73": 1.55, "As2–H74": 1.51}, "stiff_vibrations_per_cm": [1951, 2189], "bonded_neighbours_Å": {"As2": "H74 1.51, Ga4 2.43, Ga14 2.47, Ga5 2.54", "Ga5": "H73 1.55, As3 2.45, As17 2.46, As2 2.54", "H73": "Ga5 1.55", "H74": "As2 1.51"}, "bader_charges_e": {"As2": -0.3, "Ga5": 0.87, "H73": -0.35, "H74": -0.21}, "gap_eV": {"r²SCAN+rVV10": 1.87, "HSE06-D3(BJ)": 2.24}, "band_edges_from_the_vacuum_eV": {"r²SCAN+rVV10": {"highest_filled": -5.62, "lowest_empty": -3.75}, "HSE06-D3(BJ)": {"highest_filled": -5.81, "lowest_empty": -3.57}}, "dipole_e_Å": -0.03}, {"state": "the path's start", "is": "a minimum", "energy_eV": 0.54, "lengths_Å": {"H73–H74": 2.74, "Ga5–H73": 1.55, "As2–H74": 1.56}, "other_bonds_since_the_reactants": "Ga5–H74 formed, and As2–Ga5 parted"}, {"state": "the saddle", "is": "a saddle", "energy_eV": 1.37, "lengths_Å": {"H73–H74": 1.17, "Ga5–H73": 1.67, "As2–H74": 1.82}, "angles_deg": {"Ga5–H73–H74": 74, "As2–H74–H73": 167}, "imaginary_wavenumber_per_cm": 1087, "stiff_vibrations_per_cm": [1351, 1625], "bonded_neighbours_Å": {"As2": "H74 1.82, Ga4 2.41, Ga14 2.47, Ga5 2.82", "Ga5": "H73 1.67, H74 1.76, As17 2.39, As3 2.39, As2 2.82", "H73": "Ga5 1.67", "H74": "Ga5 1.76, As2 1.82"}, "bader_charges_e": {"As2": -0.55, "Ga5": 0.8, "H73": -0.29, "H74": -0.01}, "gap_eV": {"r²SCAN+rVV10": 1.89, "HSE06-D3(BJ)": 2.26}, "dipole_e_Å": -0.05}, {"state": "the path's end", "is": "a minimum", "energy_eV": 0.08, "lengths_Å": {"H73–H74": 0.75, "Ga5–H73": 2.68, "As2–H74": 3.44}, "stiff_vibrations_per_cm": [4307], "bonded_neighbours_Å": {"As2": "Ga4 2.42, Ga5 2.43, Ga14 2.47", "Ga5": "As17 2.41, As3 2.42, As2 2.43", "H73": "H74 0.75", "H74": "H73 0.75"}, "bader_charges_e": {"As2": -0.63, "Ga5": 0.7, "H73": 0.01, "H74": -0.01}, "gap_eV": {"r²SCAN+rVV10": 1.8, "HSE06-D3(BJ)": 2.17}, "dipole_e_Å": 0.0}, {"state": "the surface after the step", "is": "a minimum", "bonded_neighbours_Å": {"As2": "Ga4 2.42, Ga5 2.42, Ga14 2.47", "Ga5": "As17 2.41, As3 2.42, As2 2.42"}, "bader_charges_e": {"As2": -0.63, "Ga5": 0.68}, "gap_eV": {"r²SCAN+rVV10": 1.78, "HSE06-D3(BJ)": 2.15}, "band_edges_from_the_vacuum_eV": {"r²SCAN+rVV10": {"highest_filled": -5.65, "lowest_empty": -3.87}, "HSE06-D3(BJ)": {"highest_filled": -5.83, "lowest_empty": -3.68}}, "dipole_e_Å": -0.04}, {"state": "the leaving gas", "is": "a molecule of H₂", "lengths_Å": {"H73–H74": 0.74}, "stiff_vibrations_per_cm": [4430], "bonded_neighbours_Å": {"H73": "H74 0.74", "H74": "H73 0.74"}, "bader_charges_e": {"H73": 0.0, "H74": 0.0}, "homo_lumo_gap_eV": {"r²SCAN+rVV10": 10.91, "HSE06-D3(BJ)": 11.49}}]}, "structures": {"about": "Positions in Å of the reacting groups and the atoms that hold them, with the vacuum along +z. The slab is periodic in its plane, so two bonded atoms may be printed a cell apart. The minima and saddles are r²SCAN+rVV10's.", "the path's start": "As2 3.93 1.20 15.42; As3 8.01 1.18 15.52; Ga4 1.88 2.34 14.81; Ga5 6.42 2.97 15.33; Ga14 3.95 -0.09 13.31; As17 6.05 4.19 13.25; H73 5.94 3.72 16.60; H74 4.68 2.30 14.62", "the saddle": "As2 3.93 1.11 15.54; As3 8.03 1.13 15.53; Ga4 1.96 2.32 14.85; Ga5 6.25 2.64 15.02; Ga14 4.03 -0.01 13.34; As17 5.99 4.19 13.21; H73 5.64 3.39 16.38; H74 4.84 2.59 16.07", "the path's end": "As2 4.00 1.16 15.51; As3 8.01 1.18 15.50; Ga4 2.01 2.35 14.83; Ga5 6.00 2.37 14.86; Ga14 4.00 -0.05 13.35; As17 6.00 4.19 13.27; H73 6.28 4.12 16.86; H74 5.67 3.73 17.07"}, "notes_on_the_results": {"doubts": ["The path's start lies 0.54 eV above the surface before the step. No path up to it was converged, so a higher saddle may lie there."]}, "run_times": ["relaxations with the learned potential PET-MAD and D3(BJ) (74 atoms): 28 s on 8 vCPUs (Intel Xeon).", "search for the step's paths with the learned potential PET-MAD and D3(BJ) (74 atoms): 492 s on 16 vCPUs (AMD EPYC).", "r²SCAN+rVV10 relaxation in our DFT code, with the learned potential PET-MAD choosing the steps, 3 runs (72 to 74 atoms): 52 to 82 s each on 16 vCPUs (AMD EPYC).", "r²SCAN+rVV10 single point in our DFT code, with a search for lower electronic states, 7 runs (72 to 74 atoms): 127 to 346 s each on 16 vCPUs (AMD EPYC, Intel Xeon).", "r²SCAN+rVV10 search for saddles and their ends in our DFT code, with the learned potential PET-MAD choosing the steps (74 atoms): 462 s on 16 vCPUs (AMD EPYC).", "r²SCAN+rVV10 relaxation of a molecule in our DFT code, with the learned potential PET-MAD choosing the steps (2 atoms): 45 s on 8 vCPUs (Intel Xeon).", "r²SCAN+rVV10 single point of a molecule in our DFT code, with a search for lower electronic states (2 atoms): 63 s on 8 vCPUs (Intel Xeon).", "rev-vdW-DF2 single point of a molecule in our DFT code, with a search for lower electronic states (2 atoms): 33 s on 8 vCPUs (Intel Xeon).", "RPBE single point of a molecule in our DFT code, with a search for lower electronic states (2 atoms): 8 s on 8 vCPUs (AMD EPYC).", "HSE06-D3(BJ) single point of a molecule in our DFT code, with a search for lower electronic states (2 atoms): 12 s on 8 vCPUs (AMD EPYC).", "ωB97M-V single point of a molecule in our DFT code, with a search for lower electronic states (2 atoms): 96 s on 8 vCPUs (Intel Xeon).", "rev-vdW-DF2 single point in our DFT code, with a search for lower electronic states (74 atoms): 82 s on 16 vCPUs (Intel Xeon).", "RPBE single point in our DFT code, with a search for lower electronic states (74 atoms): 188 s on 16 vCPUs (Intel Xeon).", "HSE06-D3(BJ) single point in our DFT code, with a search for lower electronic states (74 atoms): 24 s on one H100.", "ωB97M-V single point in our DFT code, with a search for lower electronic states (74 atoms): 50 s on one H100.", "rev-vdW-DF2 single points on 3 structures in our DFT code, with a search for lower electronic states (74 atoms): 220 s on 16 vCPUs (AMD EPYC).", "RPBE single points on 3 structures in our DFT code, with a search for lower electronic states (74 atoms): 325 s on 16 vCPUs (Intel Xeon).", "HSE06-D3(BJ) single points on 3 structures in our DFT code, with a search for lower electronic states (74 atoms): 57 s on one H100.", "ωB97M-V single points on 3 structures in our DFT code, with a search for lower electronic states (74 atoms): 172 s on one H100.", "r²SCAN+rVV10 force constants by finite differences in our DFT code, 4 runs (72 to 74 atoms): 773 to 1,733 s each on 16 vCPUs (Intel Xeon).", "r²SCAN+rVV10 force constants by finite differences in our DFT code (2 atoms): 26 s on 8 vCPUs (AMD EPYC)."]}